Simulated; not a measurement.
{"material": "amorphous Ge₄₂As₁₇Sb₁₀Te₃₁", "nominal_atomic_percent": {"As": 17.0, "Ge": 42.0, "Sb": 10.0, "Te": 31.0}, "how_its_cells_were_made": "A learned potential (a NEP) cooled 6 melts of about 100 atoms (starting temperature 1200 K) at 0.7 K/ps, under 0.3 GPa, and another, PET-MAD, annealed them. VASP, in r²SCAN+rVV10 without spin, then relaxed each glass's atoms and volume at 0 K. The melts were cooled under a load, which was chosen to bring six trial glasses near their measured densities. So fast a quench leaves more disorder than a real glass has, and the composition may really crystallise or unmix.", "cell": "Number 4 of 6. One cell's values scatter about the glass's.", "atoms_in_the_cell": {"As": 18, "Ge": 43, "Sb": 10, "Te": 32}, "structure": {"method": "A learned potential's quench, last relaxed in r²SCAN+rVV10 by our DFT code.", "cubic_cell_side_angstrom": 14.347, "positions_angstrom": {"As": [[12.7, 9.39, 0.26], [12.3, 0.82, 1.48], [5.12, 0.23, 10.71], [4.99, 12.7, 3.11], [3.32, 3.32, 11.09], [14.02, 3.45, 8.44], [0.98, 9.82, 11.48], [1.81, 0.88, 1.87], [12.36, 7.65, 4.2], [7.99, 1.23, 7.84], [1.56, 7.89, 2.02], [11.6, 11.17, 6.66], [10.28, 4.42, 7.01], [3.09, 4.52, 6.86], [8.8, 2.02, 10.04], [5.43, 4.16, 10.13], [4.86, 13.72, 13.79], [14.26, 13.61, 1.71]], "Ge": [[10.3, 0.05, 14.27], [2.22, 5.46, 10.63], [2.0, 11.35, 0.95], [10.61, 11.02, 13.68], [3.38, 13.35, 1.4], [1.69, 3.02, 5.41], [1.23, 5.39, 8.38], [8.94, 3.22, 2.19], [6.89, 12.86, 10.22], [0.19, 10.78, 13.65], [6.5, 6.27, 8.16], [1.33, 1.46, 8.74], [12.93, 5.2, 0.87], [4.14, 9.51, 9.21], [13.15, 10.91, 10.67], [11.72, 0.9, 8.68], [1.96, 10.07, 3.03], [4.21, 11.74, 12.46], [6.58, 2.25, 11.1], [10.15, 1.95, 6.94], [2.58, 7.74, 13.31], [12.62, 10.03, 4.74], [10.34, 9.19, 7.37], [12.6, 2.09, 3.7], [0.47, 11.08, 4.69], [5.18, 4.17, 2.89], [4.23, 14.26, 4.78], [6.67, 3.01, 6.74], [6.96, 3.27, 13.39], [1.91, 6.61, 4.07], [7.4, 10.53, 1.74], [0.26, 7.72, 7.75], [1.89, 0.69, 4.38], [14.21, 6.63, 5.5], [3.86, 0.78, 8.65], [9.62, 4.3, 9.39], [8.54, 9.7, 9.1], [6.86, 5.86, 13.46], [9.99, 7.49, 1.54], [13.52, 11.43, 8.21], [13.45, 7.62, 1.94], [4.64, 3.06, 8.09], [6.93, 12.61, 0.26]], "Sb": [[8.86, 11.45, 3.9], [13.94, 13.58, 4.37], [13.54, 3.96, 5.81], [4.21, 10.28, 4.43], [12.19, 1.67, 11.29], [2.81, 3.58, 13.74], [10.79, 9.71, 11.25], [8.4, 12.23, 8.05], [12.67, 7.86, 12.4], [7.95, 5.21, 5.97]], "Te": [[8.39, 6.47, 10.08], [13.39, 2.5, 14.23], [2.17, 12.12, 10.9], [4.06, 9.94, 14.32], [3.94, 7.39, 5.44], [0.65, 1.43, 11.29], [11.29, 4.4, 2.94], [6.02, 10.45, 11.02], [9.04, 8.76, 5.06], [5.86, 8.68, 2.82], [4.32, 5.9, 0.22], [8.42, 14.08, 1.87], [10.65, 13.01, 9.57], [7.83, 5.73, 1.73], [4.13, 7.31, 10.98], [0.66, 5.42, 12.79], [8.6, 9.11, 14.21], [6.08, 1.86, 4.45], [13.16, 12.77, 12.59], [1.52, 10.85, 7.05], [10.4, 0.84, 4.65], [9.53, 2.74, 13.88], [11.47, 11.41, 2.78], [13.9, 14.06, 7.63], [2.3, 4.18, 3.06], [6.32, 8.96, 7.54], [11.94, 7.3, 8.35], [12.02, 4.43, 10.54], [4.76, 13.19, 7.09], [8.49, 12.94, 12.41], [5.32, 2.26, 0.88], [10.85, 6.09, 13.64]]}}, "density": {"method": "The volume that VASP's r²SCAN+rVV10 gave after the learned potential's quench.", "known_error": "It was about 4% under the measured density in 32 chalcogenide glasses and films.", "g_per_cm3": 5.5}, "thermal_conductivity": {"method": "Calculated by the harmonic theory of Allen and Feldman, in r²SCAN+rVV10 without spin, by our plane-wave PAW DFT code. That relaxed the cell's atoms again at its volume, to 0.003 eV/Å, and found its force constants by perturbation theory, at 300 eV and Γ. They were interpolated to 4×4×4 wavevectors. The long-ranged forces of the Born charges are left out in this cell, where the filled and empty levels at that k-point, which may be a defect's, lie within 0.5 eV, and the levels there are smeared by 0.05 eV. A mode's diffusivity sums its couplings to the others by the heat flux, and we gave that sum's delta function a Gaussian's standard deviation of 0.38 meV, which is four spacings of the lower half of the modes. The modes have Bose–Einstein statistics, and the structure is frozen at every temperature. Anharmonicity, the long free paths of sound waves, any electrons' heat and a film's interfaces are left out.", "known_error": "It usually reads low, and it failed its check on changes. For about 35 chalcogenide glasses and films at room temperature, it gave a median of about 0.75 of the measured value, and 0.6 to 1.15 for eight in ten. Most bulk selenides read about 0.7, as did Ge₂Sb₂Te₅, the best-measured film, while one laboratory's films and two Te-rich glasses mostly read high. It followed the changes among bulk Ge–Ga–Se glasses, but among like tellurides it did worse than assuming none. Other temperatures are unchecked, and many such glasses soften or crystallise below 600 K.", "at_300_k_w_per_m_k": 0.17, "along_x_y_and_z_at_300_k_w_per_m_k": [0.177, 0.161, 0.172], "by_temperature_w_per_m_k": {"100 K": 0.156, "150 K": 0.164, "200 K": 0.167, "250 K": 0.169, "300 K": 0.17, "400 K": 0.171, "500 K": 0.171, "600 K": 0.171}}, "run_times": ["r²SCAN+rVV10 relaxation, perturbation theory and Allen–Feldman sums in our DFT code (103 atoms): 1,243 s on 16 vCPUs (AMD EPYC)."]}